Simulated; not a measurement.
{"formula": "Ir3Ga5", "space_group": "P-4n2", "property": "relaxed structure and formation energy", "method": {"name": "r²SCAN", "program": "our DFT code", "known_error": "On alloys and other crystals with few anions or none in our tests, it missed measured formation enthalpies by 0.05 eV per atom and volumes by 1.5% on average. Its competing phases and elements may have used any of our builds. Put on one zero, their energies agreed within 0.13 meV per atom in nine of ten, but about one magnetic run in fifty ended in another state."}, "notes": ["A learned potential took the relaxation's first steps, and DFT finished it. No distortion of lower symmetry was looked for, except any that an order of spins or orbitals brings, so the crystal may be unstable against one.", "The values with spin–orbit coupling rest on a further run, with no atom moved. All the others leave it out. In our tests on six compounds, our DFT code and VASP differed by 0.01 eV per atom on average in the coupling's effect on the formation energy.", "The hull is built from a list of measured and predicted phases of these elements, in the same method. Most of those were relaxed by a learned potential and then loosely by DFT, which in a few left the potential's cell as it was.", "In our tests the cohesive energies of 22 transition metals missed by 0.4 eV per atom on average, and a compound carries its elements' errors in proportion.", "A label such as Ir1 counts that element's sites, in the structure's order.", "The formation energy is relative to fcc Ir and α-Ga.", "The relaxed crystal is itself among the listed phases, one from the Materials Project."], "caution": "Some of these results are doubtful; see the notes after them.", "values": {"formation_energy_eV_per_atom": -0.517, "energy_above_hull_meV_per_atom": 0, "cohesive_energy_eV_per_atom": 4.96, "band_gap_eV": 0.0, "states_at_fermi_level_per_eV_per_atom": 0.07, "unenhanced_sommerfeld_coefficient_mJ_per_K2_per_mol_of_atoms": 0.16, "density_g_per_cm3": 12.74, "volume_Å3_per_atom": 15.08, "magnetic_order": "none", "formation_energy_with_spin_orbit_eV_per_atom": -0.493, "band_gap_with_spin_orbit_eV": 0.0, "states_at_fermi_level_with_spin_orbit_per_eV_per_atom": 0.06, "dimensions_of_bonding": 3, "is_polar": false, "nearest_neighbours_Å": {"Ir–Ga": 2.43}, "neighbours": {"Ir1 and Ir4": "8 Ga at 2.48 to 2.71 Å", "Ir2": "6 Ga (4 at 2.44 and 2 at 2.74 Å) and 4 Ir at 3.11 Å", "Ir3": "8 Ga at 2.43 to 2.86 Å and 4 Ir (2 at 3.11 and 2 at 3.17 Å)", "Ga1 and Ga3": "5 Ir at 2.43 to 2.86 Å and 5 Ga at 2.71 to 3.05 Å", "Ga2": "4 Ir at 2.48 to 2.63 Å and 7 Ga at 2.81 to 3.18 Å"}, "lowest_mixture_of_other_formulas": [{"formula": "IrGa2", "space_group": "Cmcm", "share_of_atoms": 0.75, "formation_energy_eV_per_atom": -0.499, "structure_is_from": "the Materials Project"}, {"formula": "IrGa", "space_group": "C2/m", "share_of_atoms": 0.25, "formation_energy_eV_per_atom": -0.441, "structure_is_by_analogy": true}], "energy_above_that_mixture_meV_per_atom": -33}, "measured": ["Measured: volume 15.05 Å³/atom (diffraction)."], "structure": {"cell": {"a": 5.828, "c": 14.205}, "sites": [["Ir", "2a", 0, 0, 0], ["Ir", "2c", 0, 0.5, 0.25], ["Ir", "4e", 0, 0, 0.327], ["Ir", "4h", 0, 0.5, 0.5859], ["Ga", "4f", 0.332, 0.168, 0.25], ["Ga", "8i", 0.1494, 0.2721, 0.4468], ["Ga", "8i", 0.1559, 0.8085, 0.153]], "relaxed_in": "r²SCAN", "before_relaxation": {"source": "a calculated one from the Materials Project", "space_group": "P-4n2", "cell": {"a": 5.833, "c": 14.215}, "sites": [["Ir", "2a", 0, 0, 0], ["Ir", "2c", 0, 0.5, 0.25], ["Ir", "4e", 0, 0, 0.3272], ["Ir", "4h", 0, 0.5, 0.586], ["Ga", "4f", 0.3321, 0.1679, 0.25], ["Ga", "8i", 0.1497, 0.2718, 0.447], ["Ga", "8i", 0.1557, 0.8085, 0.153]]}}, "notes_on_the_results": {"notes": ["The states at the Fermi level are averaged over about 0.1 eV. Its bands overlap so little that this average may be what gives it most of them, so they and the Sommerfeld coefficient are only rough.", "The IrGa in the mixture lies 11 meV per atom below a measured form, which is in space group Pm-3m (COD 1523837).", "Another structure of this formula, one built by analogy in space group P-1, lies 1 meV per atom above the crystal, which counts as a tie, and has nearly the same volume.", "No lower state came from starting with parallel spins.", "It has no gap, as the valence and conduction bands overlap, by at least 0.16 eV.", "With spin–orbit coupling it has no gap, as the valence and conduction bands overlap by at least 0.15 eV. Without it there is none, as they overlap by at least 0.16 eV. The two overlaps come from different k-points, so a change in them needn't all be the coupling's.", "Its bands, in r²SCAN, touch or overlap only slightly, and that functional can close a real gap."]}, "run_times": {"relaxation_and_ground_state": ["The learned potential PET-MAD, first guess at the structure, which DFT may not use (32 atoms): 13 s on 4 vCPUs (Intel Xeon).", "Our DFT code, r²SCAN single point, 3 runs (32 atoms): from 44 s (18 k-points, spin-polarised) to 2.2 min (196 k-points) on 4 vCPUs (Intel Xeon), summing to 4.1 min.", "Our DFT code, r²SCAN single point, 2 runs (32 atoms, 72 k-points, spin-polarised, light settings): 23 to 35 s each on 16 vCPUs (Intel Xeon).", "Our DFT code, r²SCAN relaxation (32 atoms, 100 k-points, 4 steps): 21 s on 16 vCPUs (AMD EPYC).", "Our DFT code, r²SCAN single point with band energies, 3 runs (32 atoms, 100 k-points): from 55 s (bands at 10 k-points) to 3.8 min (bands at 69 k-points) on 4 vCPUs, summing to 6.6 min.", "Our DFT code, r²SCAN single point with band energies (32 atoms, 100 k-points, bands at 179 k-points): 2.9 min on 16 vCPUs (Intel Xeon).", "Our DFT code, r²SCAN single point with density of states (32 atoms, 36 k-points, 288-point k-mesh for the density of states): 18 min on 4 vCPUs (AMD EPYC 7R43).", "Our DFT code, r²SCAN+SOC single point with density of states (32 atoms, 36 k-points, 288-point k-mesh for the density of states): 12 min on 16 vCPUs (AMD EPYC).", "Our DFT code, r²SCAN+SOC single point with band energies (32 atoms, 36 k-points, bands at 12 k-points): 6.9 min on 4 vCPUs (Intel Xeon Platinum 8488C).", "Together these used 6.8 vCPU-hours."]}}